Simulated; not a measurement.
{"step": "BH2OC(CF3)(CHC(CF3)(O))* → hfac* + BH2*", "abbreviations": {"hfac": "hexafluoroacetylacetonate, C5HO2F6"}, "face": "Rh(111)", "about": "Part of a network of reactions for the thermal atomic layer deposition of Rh on itself. The slab was cut from the crystal at rev-vdW-DF2's lattice (a = 3.811 Å), and is 6.6 Å thick, with its lowest 50% of atoms held. In rev-vdW-DF2's tests of this slab with Cl, CO and an adatom, a finer k-mesh than the energies' moved an energy of adsorption by up to 0.01 eV (0.6%), a wider cell (where the site was the same) by 0.04 eV (2.1%), and more held layers by 0.06 eV (3.0%), where the percentages are of those energies' mean size. The clean slab has no moment in rev-vdW-DF2, but r²SCAN+rVV10 has a magnetic state that is 3 meV an atom lower, which isn't used.", "method": "Plane-wave PAW DFT in our DFT code. rev-vdW-DF2 made the structures and vibrations, from starts that learned potentials proposed, and r²SCAN+rVV10, optB88-vdW and RPBE are single points on those structures. optB88-vdW is close kin to rev-vdW-DF2, so their agreement shows little, and RPBE has no dispersion, so it binds large fragments too weakly. A star marks what is adsorbed. Each fragment is alone in its cell on a clean face, where a film that grows is crowded and rough. Energies are electronic, with no zero-point energy unless they say so. The slab is Rh100, with its lowest 50 atoms held, in a cell of 1.57 nm² by 25 Å, with a dipole correction. Its k-mesh is 2×2 shifted for structures and 3×3 for energies, which are extrapolated from a Gaussian smearing of 0.2 eV. Each energy had a search for lower electronic states. rev-vdW-DF2's also tested for a magnet, and the other methods have spin only where it found one. Wavenumbers are with the slab held still, so by the reduced mass the stretch of a bond to one of its atoms is too low, by up to about half where that atom is much the lighter. Reactants and products are each at their lowest found, and apart, from runs that aren't among those timed here. Free molecules and solids were relaxed in rev-vdW-DF2 too, in cells and meshes of their own, and each method has one cutoff for them and the slab. Atoms count as bonded within 1.22 times the sum of their covalent radii plus 0.1 Å, and hollows of different stacking aren't told apart.", "search": "The learned potential PET-MAD began 18 scans and 40 guesses with the bonds half made, and refined the lowest, which it also tried at 24 other places. Another learned potential climbed from 32 copies of the lowest tops. A second search began from a low pose of BH2OC(CF3)(CHC(CF3)(O))* that DFT had relaxed, and DFT also tried pulling that apart. DFT tried 3 of the lowest paths, and a lower one may exist. Moves between sites and conformers are taken to be faster than the step. One calculator jumped between all these structures, which is the likely cause of any warning on its trajectory's energy.", "known_errors": ["Against 15 barriers of small molecules on Ru, Rh, Ir and NiAl, derived from measurements (three are those of functionals that match molecular beams, one of them RPBE), the mean absolute error was 0.41 eV (46% of the mean size) in rev-vdW-DF2, 0.50 (55%) in r²SCAN+rVV10, 0.35 (39%) in optB88-vdW and 0.16 (18%) in RPBE. On average rev-vdW-DF2 put the 7 from the gas 0.56 eV (77%) too low, the 5 splittings on the surface 0.29 eV (31%) too low and the 3 recombinations 0.28 eV (22%) too high. In rev-vdW-DF2, 29 differences between them of over 0.2 eV (0.87 on average) were 58% off, and 86% had the right sign. So rev-vdW-DF2 missed our pass mark (0.2 eV and 25%, with differences under 50% off and 85% right in sign). RPBE met it. Trends between faces are barely tested. No measured case had a halogen, a precursor or a large ligand, or was on Mo or a silicide.", "A random 162 steps were searched again on PET-MAD alone, about three times as hard and from another seed. In rev-vdW-DF2 its top was over 0.1 eV lower (about 14% of a typical barrier) in 24, and that much higher in 11. Only 10 of the lower ones were converged saddles that lead to the products, and those were at most 0.5 eV lower.", "As a test of the program alone, VASP made r²SCAN+rVV10 single points on the same structures for 1099 steps of smaller fragments without spin. Its barriers differed from our DFT code's by a mean 0.004 eV (0.6% of their mean size), and by at most 0.03."], "outcome": "The top is a saddle that was converged on DFT's forces, with a negative curvature along its mode. DFT relaxations from its two sides gave the structures before and after it. Those could stop at 0.05 eV/Å, so either may be a shelf and no true minimum.", "top_above_the_reactants_eV": {"rev-vdW-DF2": 0.71, "r²SCAN+rVV10": 0.71, "optB88-vdW": 0.68, "RPBE": 0.78, "range": "0.10 eV, 14% of their mean size (0.03 eV without RPBE)"}, "top_above_the_free_molecule_eV": {"rev-vdW-DF2": -1.68, "r²SCAN+rVV10": -2.43, "optB88-vdW": -1.59, "RPBE": 0.63, "range": "3.06 eV, 193% of their mean size (0.84 eV without RPBE)", "signs": "differ, but only by RPBE's"}, "reaction_energy_eV": {"rev-vdW-DF2": 0.21, "r²SCAN+rVV10": 0.14, "optB88-vdW": 0.16, "RPBE": 0.14, "range": "0.07 eV, 43% of their mean size (0.07 eV without RPBE)", "signs": "agree"}, "rates": {"about": "By transition-state theory, at kT/h over the highest in free energy of the top and the two sides, with no tunnelling, diffusion or count of equivalent paths. Where two fragments meet, a constant is per site, and is to be multiplied by both coverages. The adsorbate's atoms vibrate harmonically on a rigid slab, with imaginary modes and those under 50 cm⁻¹ raised to that, which understates the entropy of what is loosely bound.", "°C": [200, 300, 400], "forward": {"rev-vdW-DF2_zero_point_change_to_the_top_eV": -0.01, "rev-vdW-DF2_prefactor_over_the_top_at_300_°C_per_s": "4.8e+12", "log10_rate_constant_per_s": {"rev-vdW-DF2": [5.2, 6.5, 7.5], "r²SCAN+rVV10": [5.2, 6.6, 7.5], "optB88-vdW": [5.6, 6.8, 7.7], "RPBE": [4.5, 6.0, 7.0], "range": [1.1, 0.8, 0.7], "range_without_RPBE": [0.4, 0.3, 0.2]}}, "backward": {"rev-vdW-DF2_zero_point_change_to_the_top_eV": 0.01, "rev-vdW-DF2_prefactor_over_the_top_at_300_°C_per_s": "2.8e+12", "log10_rate_constant_per_s": {"rev-vdW-DF2": [7.0, 8.0, 8.7], "r²SCAN+rVV10": [6.3, 7.4, 8.1], "optB88-vdW": [6.9, 7.9, 8.6], "RPBE": [5.6, 6.8, 7.6], "range": [1.4, 1.2, 1.1], "range_without_RPBE": [0.7, 0.6, 0.6]}}, "from_the_gas": {"about": "Of an ideal gas that is trapped at every collision, and then either leaves or takes this step, on 15 sites a nm².", "collisions_per_site_and_s_at_10_Pa": [5400.0, 4900.0, 4600.0], "log10_chance_per_collision": {"rev-vdW-DF2": [0.0, 0.0, 0.0], "r²SCAN+rVV10": [0.0, 0.0, 0.0], "optB88-vdW": [0.0, 0.0, 0.0], "RPBE": [-11.3, -10.3, -9.6], "range": [11.3, 10.3, 9.6], "range_without_RPBE": [0.0, 0.0, 0.0]}}}, "in_rev-vdW-DF2": {"apart": {"BH2OC(CF3)(CHC(CF3)(O))*": "B to 3 Rh; H to 1 Rh (×2); C to 1 Rh (×3); O to 2 Rh", "BH2*": "B to 3 Rh; H to 1 Rh", "hfac*": "O to 1 Rh; C to 1 Rh (×3); O to 2 Rh"}, "along_the_path": {"before": {"eV_against_the_top_on_the_structures_mesh": -0.32, "parting_B1–O4_Å": 1.48, "bonded": "B to 3 Rh; H to 1 Rh (×2); O to 1 Rh; C to 1 Rh (×3); O to 2 Rh"}, "top": {"eV_against_the_top_on_the_structures_mesh": 0.0, "parting_B1–O4_Å": 1.93, "bonded": "B to 3 Rh; H to 1 Rh; O to 1 Rh; C to 1 Rh (×3); O to 2 Rh"}, "after": {"eV_against_the_top_on_the_structures_mesh": -0.2, "parting_B1–O4_Å": 2.51, "bonded": "B to 3 Rh; H to 1 Rh; O to 1 Rh; C to 1 Rh (×3); O to 2 Rh"}}, "at_the_top": {"bonds_to_the_slab_Å": {"B1–Rh(s)": [2.1, 2.19, 2.22], "H3–Rh(s)": [1.72], "O4–Rh(s)": [2.08], "C5–Rh(s)": [2.2], "C6–Rh(s)": [2.15], "C8–Rh(s)": [2.08], "O9–Rh(s)": [2.13, 2.21]}, "own_bonds_Å": {"B1–H2": 1.21, "B1–H3": 1.37, "O4–C5": 1.36, "C5–C6": 1.44, "C6–C8": 1.5, "C8–O9": 1.4, "C8–C10": 1.54, "C10–F11": 1.36, "C10–F12": 1.35, "C10–F13": 1.36, "C5–C14": 1.53, "C14–F15": 1.35, "C14–F16": 1.36, "C14–F17": 1.35}, "bader_charge_e": -0.91, "bader_charges_e": {"B1": 1.05, "O4": -1.01, "C5": 0.54, "C6": -0.07, "C8": 0.46, "O9": -0.91, "C10": 1.75, "F11": -0.64, "F12": -0.64, "F13": -0.61, "C14": 1.75, "F15": -0.61, "F16": -0.64, "F17": -0.64}, "work_function_eV": {"clean": 5.42, "with_it": 5.61}, "d_band_centre_of_the_bonded_atoms_when_clean_eV": -1.77, "largest_move_of_a_slab_atom_Å": 0.27, "wavenumbers_cm-1": "284i 40 57 62 64 72 83 126 161 191 207 233 248 279 310 338 369 381 389 436 450 460 484 499 505 537 555 572 597 644 682 690 763 780 819 874 964 1002 1051 1059 1076 1099 1116 1182 1188 1197 1223 1368 1699 2472 3022", "structure_Å": "B1 0.00 0.00 1.54; H2 -0.09 0.82 2.42; H3 1.08 -0.81 1.78; O4 -1.56 -0.98 2.10; C5 -2.10 -2.22 2.21; C6 -3.53 -2.41 2.16; H7 -3.93 -3.29 2.68; C8 -4.53 -1.31 1.95; O9 -5.80 -1.85 1.72; C10 -4.62 -0.25 3.06; F11 -5.69 0.56 2.88; F12 -3.53 0.53 3.15; F13 -4.79 -0.86 4.26; C14 -1.30 -3.13 3.15; F15 -1.35 -2.64 4.41; F16 0.01 -3.19 2.79; F17 -1.77 -4.40 3.18; Rh(s) -1.44 -0.70 0.04; Rh(s) 1.33 -0.74 0.09; Rh(s) -0.05 1.66 0.06; Rh(s) -2.73 -3.03 0.27; Rh(s) -4.10 -0.67 0.02; Rh(s) -6.79 -0.75 0.08; Rh(s) -5.50 -3.10 0.02"}}, "notes": ["Whatever has over nine atoms other than H is in a wider cell than the rest. Each energy is taken against its own cell's clean slab.", "No barrier was sought between the gas and its adsorbed state."], "run_times": ["a search for a fragment's poses with the learned potential PET-MAD (117 atoms): 1,839 s on 16 vCPUs (Intel Xeon).", "a search for a step's saddles with the learned potential PET-MAD, 2 runs (117 atoms): 863 to 1,963 s each on 16 vCPUs (AMD EPYC, Intel Xeon).", "rev-vdW-DF2 search for a saddle and its ends in our DFT code, with the learned potential PET-MAD choosing the steps, 3 runs (117 atoms): 1,461 to 3,424 s each on 16 vCPUs (AMD EPYC, Intel Xeon).", "rev-vdW-DF2 relaxation of a slab in our DFT code (100 atoms): 59 s on 16 vCPUs (AMD EPYC).", "rev-vdW-DF2 single point on a slab in our DFT code, with a search for lower electronic states, 3 runs (100 to 117 atoms): 37 to 1,151 s each on 16 vCPUs (AMD EPYC).", "r²SCAN+rVV10 single point on a slab in our DFT code, with a search for lower electronic states, 2 runs (100 to 117 atoms): 352 to 772 s each on 16 vCPUs (AMD EPYC, Intel Xeon).", "optB88-vdW single point on a slab in our DFT code, with a search for lower electronic states, 2 runs (100 to 117 atoms): 75 to 342 s each on 16 vCPUs (AMD EPYC, Intel Xeon).", "RPBE single point on a slab in our DFT code, with a search for lower electronic states, 2 runs (100 to 117 atoms): 57 to 326 s each on 16 vCPUs (AMD EPYC, Intel Xeon).", "searches for saddles and their ends with a learned potential, and not DFT (117 atoms): 11 s on one shared H100.", "rev-vdW-DF2 force constants of an adsorbate by finite differences in our DFT code, 3 runs (117 atoms): 1,587 to 2,488 s each on 16 vCPUs (AMD EPYC, Intel Xeon)."]}